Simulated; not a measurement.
{"formula": "KSr(BH4)3", "space_group": "Pna2_1", "property": "orbital make-up of the electronic states", "method": {"name": "r²SCAN, with Löwdin's projections of the states", "program": "our DFT code", "known_error": "In our tests on 61 crystals, our DFT code and VASP agreed within 0.05 eV on a centre and 1 point on a share nine times in ten, but another choice of orbitals often changes a share by 10 to 60% of itself, and typically moves a centre by 0.1 eV, or by 0.3 for an early metal's d and 0.7 for a metal's p."}, "notes": ["Our DFT code projects the states on free atoms' orbitals, made orthogonal by Löwdin's method, and our own script averages over energy, so counts and shares are approximate.", "A shell's centre is the mean energy of the middle 80% of its filled states, over all its element's atoms, and its marks are the means around their 10% and 90% points. Its count includes its share of the bonds, so a formally empty shell has one too.", "Energies are from the valence-band top, and states are counted down to −12 eV, or −17 for K 3p and B 2p. A shell may have gaps between its marks, so its centre is a mean and needn't be a level. Weight in a distant band can pull a mark far out, and the centre too.", "The shares of the highest filled and the lowest empty state are means over any states that are degenerate with them. Those within 0.3 eV can differ, since a flatter band nearby can outweigh that state.", "The rest of the states lies in shells that aren't named, such as most elements' outer s, or in no orbital, as between the atoms. Most metals' empty p shells aren't projected on, so their neighbours' counts and shares take in part of that weight.", "The empty d shell of Sr is projected on for the shares, and not for the counts.", "The d shell of Sr is wide enough to take in part of the neighbours' states, so its weight in the filled states can be too high.", "The remaining notes are on the crystal's structure and ground state.", "The gap in r²SCAN is typically 20 to 30% too narrow, by our tests."], "caution": "The crystal's structure or ground state is in some doubt; see the notes after the results.", "structure": {"cell": {"a": 8.133, "b": 8.059, "c": 11.247}, "sites": [["K", "4a", 0.025, 0.0084, -0.0176], ["Sr", "4a", 0.0312, 0.4959, 0.2523], ["B", "4a", 0.0594, 0.3961, 0.5138], ["B", "4a", 0.1522, 0.8282, 0.7066], ["B", "4a", 0.2536, 0.7823, 0.3169], ["H", "4a", 0.0004, 0.7059, 0.0811], ["H", "4a", 0.0509, 0.5163, -0.0248], ["H", "4a", 0.0111, 0.8015, 0.6759], ["H", "4a", 0.2077, 0.7433, 0.2178], ["H", "4a", 0.1811, 0.7066, 0.395], ["H", "4a", 0.1525, 0.9516, 0.7691], ["H", "4a", 0.1329, 0.3231, 0.435], ["H", "4a", 0.1565, 0.483, 0.5687], ["H", "4a", 0.1005, 0.2495, 0.8249], ["H", "4a", 0.2312, 0.9313, 0.3293], ["H", "4a", 0.2627, 0.3525, 0.1186], ["H", "4a", 0.2904, 0.2116, 0.262]], "relaxed_in": "r²SCAN", "starting_structure": "a calculated one from the Materials Project"}, "values": {"filled_shells": {"K 3p": {"electrons_per_atom": 6.0, "centre_eV": -11.25, "lower_mark_eV": -11.3, "upper_mark_eV": -11.2}, "B 2p": {"electrons_per_atom": 2.9, "centre_eV": -0.94, "lower_mark_eV": -1.7, "upper_mark_eV": -0.2}, "H 1s": {"electrons_per_atom": 1.0, "centre_eV": -2.11, "lower_mark_eV": -6.3, "upper_mark_eV": -0.3}}, "shares_within_0.3_eV_of_the_valence_band_top_percent": {"H 1s": 50, "B 2p": 48, "Sr 4d": 1, "the rest": 1}, "shares_within_0.3_eV_of_the_conduction_band_bottom_percent": {"Sr 4d": 61, "B 2p": 16, "H 1s": 8, "the rest": 14}, "shares_of_the_highest_filled_state_percent": {"H 1s": 50, "B 2p": 48, "Sr 4d": 1, "the rest": 1}, "shares_of_the_lowest_empty_state_percent": {"Sr 4d": 66, "B 2p": 16, "H 1s": 6, "the rest": 12}}, "ground_state": {"method": "r²SCAN", "program": "our DFT code", "energy_above_hull_meV_per_atom": 0, "magnetic_order": "none"}, "notes_on_the_results": {"notes": ["The highest energy at which K 3p holds most of the states is −11.18 eV, and the next band begins 4.15 eV above that.", "The remaining notes are on the crystal's structure and ground state.", "The crystal's relaxation moved far from the starting structure."]}, "run_times": {"this_property": ["Our DFT code, r²SCAN single point with density of states, 2 runs (68 atoms, 3×3×3 k-mesh, 245-point k-mesh for the density of states): 2.2 to 3.2 min each on 16 vCPUs (AMD EPYC).", "Of these, the runs added for the analysis of the shells (methods run: r²SCAN) used 35 vCPU-minutes.", "Of these, the runs added for the analysis of the band edges (methods run: r²SCAN) used 52 vCPU-minutes.", "A calculation may also rest on runs that weren't added for it."]}}